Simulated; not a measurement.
{"formula": "MnHC2O3", "space_group": "P2_1/c", "property": "band gap", "method": {"name": "HSE06, without phonons or spin–orbit coupling", "program": "dft", "known_error": "In our tests on eight chalcogenides of divalent manganese, HSE06 missed the measured gap by 0.3 eV on average, and was about 1 eV too narrow in the one oxide."}, "notes": ["Whether the gap is direct is judged in the zone of the magnetic cell, which is twice as large as the crystal's primitive cell and folds its bands.", "Excitations within a partly filled d shell can absorb light far below this gap.", "The remaining notes are on the crystal's structure and ground state.", "r²SCAN can choose the wrong magnetic order, or give one to a crystal that really has none."], "structure": {"cell": {"a": 3.365, "b": 10.214, "c": 8.686, "beta": 102.14}, "sites": [["Mn", "4e", 0.2025, 0.1159, 0.4202], ["H", "4e", 0.1407, 0.6422, 0.8314], ["C", "4e", 0.3517, 0.082, 0.9451], ["C", "4e", 0.4439, 0.5491, 0.3935], ["O", "4e", 0.1691, 0.1794, 0.8774], ["O", "4e", 0.2198, 0.5971, 0.9316], ["O", "4e", 0.3791, 0.6092, 0.2641]], "relaxed_in": "r²SCAN", "starting_structure": "a measured one from the Crystallography Open Database"}, "values": {"band_gap_eV": 2.86, "gap_type": "indirect, but nearly direct", "least_direct_gap_eV": 2.87}, "ground_state": {"method": "r²SCAN", "program": "dft", "energy_above_hull_meV_per_atom": 245, "band_gap_eV": 1.47, "magnetic_order": "antiferromagnetic"}, "run_times": {"this_property": ["HSE06 single point with band energies (56 atoms, 12 k-points, bands at 7 k-points, spin-polarised): 86 s on 32 vCPUs (AMD EPYC)."]}}